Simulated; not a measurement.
{"title": "Selective deposition: the packing of a layer of BuCN [pentanenitrile] on bare W(110)", "series": [{"series": "Selective deposition: a layer of BuCN [pentanenitrile] on each surface", "what_changes": "the surface"}, {"series": "Selective deposition: a layer of each inhibitor on bare W(110)", "what_changes": "the inhibitor"}], "layer": "a layer of C₅H₈N from BuCN, held by N–W and C–W bonds", "equation": "BuCN → C₅H₈N* + ½ H₂", "notation": "A star marks what is bound to the surface.", "method": {"slab": "The slab was cut from the bulk crystal, with 4 atomic layers. The lowest 2 are held at the bulk's places. Its pattern was then repeated in a wider cell. For this record DFT relaxed all but the 42 held atoms of the slab's 84 (W₈₄), in a periodic cell of 12.94 by 12.94 Å at 118° (1.48 nm²) that is 27.5 Å high.", "dft": "Plane-wave PAW DFT, with a cutoff of 510 eV (around which the plane waves fade out), a 2×2 mesh of k-points shifted from Γ by 0.5 and 0.5 of a step, Gaussian smearing of 0.2 eV and a dipole correction. Each gas is one molecule in a box, at the same cutoff. Structures were converged on r²SCAN+rVV10's own forces, nearly always to 0.04 eV/Å, and to 0.1 unless a doubt says otherwise, by our optimiser, in which a learned potential only chooses the next point. Each energy is then a single point with a search for lower electronic states, magnetic ones included. The values in optB88-vdW, rev-vdW-DF2 and RPBE are such single points on r²SCAN+rVV10's structures, and not those methods' own minima or saddles. RPBE has no dispersion term, so can put a state that dispersion binds, as it does a large adsorbed molecule, far too high.", "form": "Its form is the product of a first reaction on the clean face: scission of one of its C–H bonds. Our rule on r²SCAN+rVV10's rates picked it as the likeliest to last, of the forms that were calculated. The hydrogen that it leaves on the face is taken to go as H₂, with no barrier calculated. The fragment may well go on to lose more, which this layer leaves out.", "search": "Molecules were added one at a time, from 501 starts in all, which the potential PET-MAD (PET-MAD-S 1.6, learned from r²SCAN without spin), with D3(BJ) added, relaxed and ranked. The molecules could change their sites, and evenly spaced starts were tried too. The best were also annealed from 450 K with a second learned potential. At each listed coverage DFT took a few steps from the best few of each search, and relaxed the lowest. A lower packing may exist.", "warnings": "The optimiser's points go through the program's interface for dynamics, which can warn of a trajectory's energy whenever the search jumps to an unrelated structure. A real change of electronic state at a given structure shows against its single point, and is then listed as a doubt."}, "known_errors": ["This method's transition states missed our check against measurements: r²SCAN+rVV10 put 18 of 19, mostly of small molecules on silicon and metals, lower against the gas than experiments do, and was off by 0.38 eV on average (76% of their mean size, or 3.7 decades in a rate at 250 °C), and rev-vdW-DF2 by 0.30 eV (59%). A second check judged r²SCAN+rVV10's mean errors by pass marks that we fixed beforehand. Its measurements are mostly of small molecules, and its desorptions mostly of weakly bound ones, near 200 K. The 55 free-energy barriers to desorption from metals were 22% off, mostly too high, which passes, but is no better than guessing one value for all (rev-vdW-DF2 was 30% off, mostly too low, and misses). Without Au and Ag r²SCAN+rVV10's error is 32%, which would miss. The 31 on bare oxides and graphite were 18% off, which passes (rev-vdW-DF2 was 29% off, and misses). The 20 prefactors of desorption were 1.5 decades off, mostly too high, which only just passes, but is no better than guessing one value for all. The 16 free-energy barriers to a first reaction on metals were 26% off, mostly too low, which misses (rev-vdW-DF2 was 26% off, mostly too low, and misses). The 14 free-energy barriers to a layer's decomposition on metals were 51% off, mostly too high, which misses, and is no better than guessing one value for all (rev-vdW-DF2 was 50% off, and misses). The worst was four times too high, in a perfect layer that left its fragments no free site, and 3 more layers gave no value. The 10 chances that a precursor reacts at a collision were 4.2 decades off, too high in 8, which misses, and is no better than guessing one value for all (rev-vdW-DF2 was 4.0 decades off, too high in 8, and misses). About half of those references are our estimates from the dose that saturates a face, whereas the calculation is for its best site. The 12 chances that H₂ or CH₄ reacts at a collision with a metal were 1.6 decades off, too high in 12, which passes (rev-vdW-DF2 was 1.0 decades off, too high in 10, and passes). The 43 full layers' densities were 27% off, which misses. On metals the outcome was right for 42 of 43 molecules that react on heating, and 18 of 27 that leave whole, which misses. Another 5 of its slowest cases hadn't ended. No rate was checked for a precursor of Mo, Ru or Hf, on a native oxide, or for any precursor on a layer.", "Of 30 random early layers that were searched again, twice as hard and from another seed, 28 (nine on conductors) were compared in r²SCAN+rVV10, as the other two had since been given another form. The full layer's count changed in 10 (36%), by one molecule in seven and by two in three, so its density is rough. At the same coverage the mean energy of adding moved by 0.05 eV on average (4% of its mean size), either way. The first molecule's moved by over 0.1 eV in five, and by 0.69 eV (32%) at most.", "Every molecule takes one form, that of the first on the clean face, and counts only if it lies about as close to the face as that. Later reactions, such as further bonds to the face or cross-links, are left out, as are the barriers to adding each molecule. The cell holds a whole number of molecules, so the density comes in steps of 0.67 per nm². A real layer has disorder and gaps that so small a cell can't show.", "Energies are electronic ones, extrapolated to no smearing, with no zero-point, thermal or entropy terms and no spin–orbit coupling. They hold for this slab and coverage, and the slab's size wasn't varied for this case.", "These are calculated steps on ideal slabs, and no forecast of whether or where a film grows, even where the methods agree. A rule that we built on such steps called 22 of 50 published cases of selective deposition rightly (44%), where always saying “no selectivity” gets 25."], "coverages": {"about": "An energy of adding is the equation's, for each molecule that was added since the row before, and is negative where that is favourable. Heights are those of each molecule's top atom above the clean face's four highest heavy atoms. The hidden share and the widest opening (a circle's diameter) are of the molecules' van der Waals spheres, seen from straight above. The spacing is the mean distance to the nearest molecule's foot. Charges are Bader's, for each molecule's largest fragment. All but the energies are r²SCAN+rVV10's.", "in_order": [{"molecules": 0, "per_nm2": 0.0, "dipole_e_Å": 0.07, "work_function_eV": 4.96}, {"molecules": 1, "per_nm2": 0.7, "energy_of_adding_eV": {"r²SCAN+rVV10": -3.46, "rev-vdW-DF2": -3.03, "optB88-vdW": -2.81, "RPBE": -1.29}, "bonds_to_the_face": {"C–W": {"for_each_molecule": 6.0, "mean_Å": 2.36}, "N–W": {"for_each_molecule": 3.0, "mean_Å": 2.12}}, "heights_Å": [4.1], "spacing_Å": 12.9, "hidden_share": 0.23, "widest_opening_Å": 8.4, "charge_e": -1.88, "dipole_e_Å": 0.66, "work_function_eV": 4.23}, {"molecules": 2, "per_nm2": 1.3, "bonds_to_the_face": {"C–W": {"for_each_molecule": 6.0, "mean_Å": 2.36}, "N–W": {"for_each_molecule": 3.0, "mean_Å": 2.13}}, "heights_Å": [4.1, 4.1], "spacing_Å": 7.2, "hidden_share": 0.45, "widest_opening_Å": 7.8, "charge_e": -1.93, "dipole_e_Å": 1.09, "work_function_eV": 3.71}, {"molecules": 3, "per_nm2": 2.0, "bonds_to_the_face": {"C–W": {"for_each_molecule": 6.0, "mean_Å": 2.37}, "N–W": {"for_each_molecule": 3.0, "mean_Å": 2.13}}, "heights_Å": [4.1, 4.1, 4.1], "spacing_Å": 6.6, "hidden_share": 0.68, "widest_opening_Å": 3.4, "charge_e": -1.95, "dipole_e_Å": 1.44, "work_function_eV": 3.3}, {"molecules": 4, "per_nm2": 2.7, "is": "the full layer", "bonds_to_the_face": {"C–W": {"for_each_molecule": 5.0, "mean_Å": 2.33}, "N–W": {"for_each_molecule": 3.0, "mean_Å": 2.12}}, "heights_Å": [4.1, 4.1, 4.2, 4.3], "spacing_Å": 4.9, "hidden_share": 0.86, "widest_opening_Å": 2.5, "charge_e": -1.95, "dipole_e_Å": 1.35, "work_function_eV": 3.4}, {"molecules": 5, "per_nm2": 3.4, "is": "one more than the full layer", "bonds_to_the_face": {"C–W": {"for_each_molecule": 4.4, "mean_Å": 2.33}, "N–W": {"for_each_molecule": 3.0, "mean_Å": 2.11}}, "heights_Å": [4.2, 4.2, 4.3, 4.4, 6.6], "spacing_Å": 4.5, "hidden_share": 0.94, "widest_opening_Å": 1.0, "charge_e": -1.83, "dipole_e_Å": 1.39, "cell's_moment_muB": 1.0, "work_function_eV": 3.35}]}, "full_layer": {"criterion": "By our own criterion the layer is full once further molecules would each gain over 2.0 eV less than the first, on average. That is, roughly and within bounds of our own, how much more weakly a molecule could bind and still be taken up and stay at 200 °C.", "molecules": 4, "per_nm2": 2.7, "count_by_each_method_among_the_listed_coverages": {"r²SCAN+rVV10": 4, "rev-vdW-DF2": 4, "optB88-vdW": 4, "RPBE": 4}}, "values": [{"quantity": "the energy of adding the first molecule", "eV": {"r²SCAN+rVV10": -3.46, "rev-vdW-DF2": -3.03, "optB88-vdW": -2.81, "RPBE": -1.29}, "agreement": "The slab's 3 methods with dispersion agree on the sign, and span 0.65 eV, or 19% of r²SCAN+rVV10's value. RPBE, without dispersion, has the same sign as r²SCAN+rVV10."}, {"quantity": "the mean energy of adding a molecule, up to the full layer", "eV": {"r²SCAN+rVV10": -3.3, "rev-vdW-DF2": -2.94, "optB88-vdW": -2.79, "RPBE": -1.03}, "agreement": "The slab's 3 methods with dispersion agree on the sign, and span 0.51 eV, or 15% of r²SCAN+rVV10's value. RPBE, without dispersion, has the same sign as r²SCAN+rVV10."}], "notes": ["On a 3×3 mesh of k-points, r²SCAN+rVV10 moves the first molecule's energy by -0.08 eV (2%).", "On a 3×3 mesh of k-points, r²SCAN+rVV10 moves the full layer's mean energy by +0.00 eV (0%)."], "structure": {"about": "The full layer as r²SCAN+rVV10 relaxed it, in Å, without the hydrogens on carbon. The vacuum lies along +z.", "cell_in_the_plane": [[12.94, 0.0], [-5.99, 11.47]], "molecules": ["C 4.95 7.69 15.24; C 4.97 6.21 14.85; C 4.01 5.47 15.80; C 4.11 3.96 15.67; C 3.99 3.56 14.22; N 3.37 2.35 13.92", "C -0.78 11.22 15.23; C -2.03 10.45 14.83; C -2.17 9.19 15.69; C -3.58 8.62 15.64; C -4.00 8.41 14.20; N -4.81 7.33 13.91", "C -3.92 4.61 15.84; C -2.63 4.35 15.06; C -1.44 5.05 15.75; C -0.09 4.30 15.67; C 0.45 4.23 14.25; N 1.26 5.31 13.90", "C 7.86 12.41 15.76; C 6.62 12.37 14.85; C 5.52 11.64 15.68; C 4.05 12.05 15.51; C 3.54 11.76 14.11; N 2.77 10.62 13.92"], "atoms_of_the_face_that_they_are_bonded_to": "W 2.29 3.85 12.73; W 2.12 6.64 12.66; W -0.82 10.88 12.79; W 5.05 2.22 12.63; W 4.82 4.95 12.74; W 4.63 7.57 12.80; W 1.92 9.28 12.67; W 7.70 0.58 12.64; W 7.36 5.99 12.63; W 4.48 10.35 12.60; W 10.20 1.69 12.61; W 10.05 4.37 12.82; W -3.02 7.07 12.63; W 7.17 8.80 12.65; W 0.00 0.03 12.76; W -0.20 2.70 12.77; W -0.44 5.47 12.59; W -3.23 9.83 12.73; W 2.48 1.07 12.62"}, "run_times": ["search for a layer's packing with the learned potential PET-MAD and D3(BJ), 6 runs (98 to 168 atoms): 387 to 1,061 s each on 32 vCPUs (AMD EPYC).", "r²SCAN+rVV10 relaxation, with the learned potential PET-MAD choosing the steps, 4 runs (84 to 154 atoms): 109 to 500 s each on 16 vCPUs (AMD EPYC, Intel Xeon).", "r²SCAN+rVV10 single point, with a search for lower electronic states, 9 runs (84 to 168 atoms): 627 to 1,943 s each on 16 vCPUs (AMD EPYC, Intel Xeon).", "anneals by molecular dynamics, and relaxations with a learned potential, and not DFT, 6 runs (98 to 168 atoms): 170 to 222 s each on one shared H100.", "r²SCAN+rVV10 start of a relaxation, with the learned potential PET-MAD choosing the steps, 30 runs (98 to 168 atoms): 113 to 1,619 s each on 16 vCPUs (AMD EPYC, Intel Xeon).", "r²SCAN+rVV10 relaxation, with the learned potential PET-MAD choosing the steps, 2 runs (154 to 168 atoms): 484 to 1,368 s each on 32 vCPUs (AMD EPYC, Intel Xeon).", "r²SCAN+rVV10 single point, with a search for lower electronic states, 5 runs (84 to 168 atoms): 507 to 889 s each on 32 vCPUs (AMD EPYC, Intel Xeon).", "r²SCAN+rVV10 relaxation of a molecule in the DFT code, with the learned potential PET-MAD choosing the steps, 2 runs (2 to 15 atoms): 13 to 68 s each on 8 vCPUs (AMD EPYC, Intel Xeon).", "r²SCAN+rVV10 single point of a molecule in the DFT code, with a search for lower electronic states, 2 runs (2 to 15 atoms): 14 to 76 s each on 8 vCPUs (AMD EPYC, Intel Xeon).", "search for a layer's weakest molecule with the learned potential PET-MAD and D3(BJ) (140 atoms): 47 s on 16 vCPUs (Intel Xeon).", "rev-vdW-DF2 single point, with a search for lower electronic states, 6 runs (84 to 140 atoms): 321 to 1,390 s each on 16 vCPUs (AMD EPYC, Intel Xeon).", "optB88-vdW single point, with a search for lower electronic states, 6 runs (84 to 140 atoms): 448 to 1,237 s each on 16 vCPUs (AMD EPYC, Intel Xeon).", "RPBE single point, with a search for lower electronic states, 6 runs (84 to 140 atoms): 435 to 1,466 s each on 16 vCPUs (AMD EPYC, Intel Xeon).", "rev-vdW-DF2 single point, with a search for lower electronic states (154 atoms): 566 s on 32 vCPUs (AMD EPYC).", "optB88-vdW single point, with a search for lower electronic states (154 atoms): 653 s on 32 vCPUs (AMD EPYC).", "RPBE single point, with a search for lower electronic states (154 atoms): 165 s on 32 vCPUs (AMD EPYC).", "rev-vdW-DF2 single point of a molecule in the DFT code, with a search for lower electronic states, 2 runs (2 to 15 atoms): 14 to 26 s each on 8 vCPUs (AMD EPYC).", "optB88-vdW single point of a molecule in the DFT code, with a search for lower electronic states, 2 runs (2 to 15 atoms): 14 to 26 s each on 8 vCPUs (AMD EPYC).", "RPBE single point of a molecule in the DFT code, with a search for lower electronic states, 2 runs (2 to 15 atoms): 7 to 15 s each on 8 vCPUs (AMD EPYC)."]}